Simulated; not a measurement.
{"formula": "Ag3CdF6", "space_group": "P2_1/c", "property": "altermagnetism and spin splitting", "method": {"name": "r²SCAN", "program": "dft", "known_error": "Its classing of a given order agreed with a second analysis for all 137 antiferromagnets in our tests, so it is as sure as the calculated order and structure."}, "notes": ["The remaining notes are on the crystal's structure and ground state.", "r²SCAN can choose the wrong magnetic order, or give one to a crystal that really has none."], "caution": "The crystal's structure or ground state is in some doubt; see the notes after the results.", "structure": {"cell": {"a": 5.601, "b": 5.944, "c": 10.552, "beta": 122.89}, "sites": [["Ag", "2a", 0, 0, 0], ["Ag", "4e", 0.224, 0.0683, 0.7486], ["Cd", "2d", 0.5, 0, 0.5], ["F", "4e", 0.1059, 0.2048, 0.4277], ["F", "4e", 0.2264, 0.6903, 0.4247], ["F", "4e", 0.4018, 0.0623, 0.2727]], "relaxed_in": "r²SCAN", "starting_structure": "a calculated one from the Alexandria database"}, "values": {"is_altermagnet": false, "largest_spin_moment_within_a_sphere_μB": 0.51, "best_other_order_less_best_altermagnet_meV_per_magnetic_atom": -5.0}, "ground_state": {"method": "r²SCAN", "program": "dft", "energy_above_hull_meV_per_atom": 37, "magnetic_order": "antiferromagnetic"}, "notes_on_the_results": {"notes": ["In the calculated order, spins are parallel out to 5.60 Å, and opposed in all of the Ag1–Ag1 pairs at 5.94 Å and in half at 6.00 Å. An element's sites are numbered as they come in the structure. The real crystal's pattern can be another.", "It isn't an altermagnet, since a translation takes one spin's atoms to the other's, which makes the two spins' bands the same at every k-point. Of the orders that were searched, the best altermagnet lies 5 meV per magnetic atom higher. That compares the best order of each sort on the structure and k-points of the search's rougher runs, and so leaves out what each gains by relaxing.", "The remaining notes are on the crystal's structure and ground state.", "Without a U, the gap in r²SCAN of a compound with moments on an open d shell can be several times too narrow."]}}